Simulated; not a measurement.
{"formula": "ScHf2As3", "space_group": "C2/m", "property": "relaxed structure and formation energy", "method": {"name": "r²SCAN", "program": "dft", "known_error": "On compounds other than oxides and halides in our tests, it missed measured formation enthalpies by 0.06 eV per atom and volumes by 1.6% on average. Its competing phases and elements may have used any of our builds. Put on one zero, their energies agreed within 0.13 meV per atom in nine of ten, but about one magnetic run in fifty ended in another state."}, "notes": ["A learned potential took the relaxation's first steps, and DFT finished it. No distortion of lower symmetry was looked for, except any that an order of spins or orbitals brings, so the crystal may be unstable against one.", "The values with spin–orbit coupling rest on a further run, with no atom moved. All the others leave it out.", "The hull is built from a list of measured and predicted phases of these elements, in the same method. Most of those were relaxed by a learned potential and then loosely by DFT, which in a few left the potential's cell as it was.", "In our tests the cohesive energies of 22 transition metals missed by 0.4 eV per atom on average, and a compound carries its elements' errors in proportion.", "The states at the Fermi level are averaged over about 0.1 eV.", "A label such as Sc1 counts that element's sites, in the structure's order.", "The formation energy is relative to hcp Sc (ferromagnetic in r²SCAN, unlike the real metal; the moments lower that metal by about 40 meV per Sc atom), hcp Hf and black As (not its usual form).", "Our list of phases has no other structure of this formula, so none was compared."], "structure": {"cell": {"a": 14.484, "b": 3.834, "c": 9.246, "beta": 106.72}, "sites": [["Sc", "2a", 0, 0, 0], ["Sc", "2d", 0, 0.5, 0.5], ["Hf", "4i", 0.1676, 0, 0.8332], ["Hf", "4i", 0.3313, 0, 0.6651], ["As", "4i", 0.1397, 0, 0.5263], ["As", "4i", 0.1947, 0, 0.1383], ["As", "4i", 0.4718, 0, 0.1958]], "relaxed_in": "r²SCAN", "before_relaxation": {"source": "a calculated one from the Alexandria database", "space_group": "C2/m", "cell": {"a": 14.575, "b": 3.841, "c": 9.279, "beta": 107.22}, "sites": [["Sc", "2a", 0, 0, 0], ["Sc", "2d", 0, 0.5, 0.5], ["Hf", "4i", 0.1682, 0, 0.835], ["Hf", "4i", 0.3313, 0, 0.6642], ["As", "4i", 0.1392, 0, 0.5269], ["As", "4i", 0.1944, 0, 0.1392], ["As", "4i", 0.4717, 0, 0.1955]]}}, "values": {"formation_energy_eV_per_atom": -1.268, "energy_above_hull_meV_per_atom": 39, "cohesive_energy_eV_per_atom": 5.49, "band_gap_eV": 0.0, "states_at_fermi_level_per_eV_per_atom": 0.33, "unenhanced_sommerfeld_coefficient_mJ_per_K2_per_mol_of_atoms": 0.77, "density_g_per_cm3": 8.46, "volume_Å3_per_atom": 20.49, "magnetic_order": "none", "formation_energy_with_spin_orbit_eV_per_atom": -1.268, "band_gap_with_spin_orbit_eV": 0.0, "states_at_fermi_level_with_spin_orbit_per_eV_per_atom": 0.33, "dimensions_of_bonding": 3, "is_polar": false, "nearest_neighbours_Å": {"Hf–As": 2.7, "Sc–As": 2.72}, "neighbours": {"Sc1 and Sc2": "6 As at 2.72 to 2.75 Å and 2 Hf at 3.23 Å [ScAs₆ octahedron]", "Hf1": "6 As at 2.72 to 2.75 Å, 1 Hf at 3.19 Å and 1 Sc at 3.23 Å [HfAs₆ octahedron]", "Hf2": "6 As at 2.70 to 2.77 Å, 5 Hf (1 at 3.19, 2 at 3.80 and 2 at 3.83 Å) and 1 Sc at 3.23 Å [HfAs₆ octahedron]", "As1": "4 Hf (1 at 2.70, 2 at 2.72 and 1 at 2.75 Å) and 2 Sc at 2.75 Å", "As2": "5 Hf (2 at 2.72, 1 at 2.73 and 2 at 2.74 Å) and 1 Sc at 2.74 Å", "As3": "3 Sc (1 at 2.72 and 2 at 2.75 Å) and 3 Hf (2 at 2.74 and 1 at 2.77 Å)"}, "shortest_distances_of_other_pairs_Å": {"Sc–Sc": 3.83}, "lowest_mixture_of_other_formulas": [{"formula": "HfAs", "space_group": "P6_3/mmc", "share_of_atoms": 0.6, "formation_energy_eV_per_atom": -1.151, "structure_is_from": "the Materials Project"}, {"formula": "Sc5HfAs6", "space_group": "C2/m", "share_of_atoms": 0.4, "formation_energy_eV_per_atom": -1.54, "structure_is_from": "Alexandria"}], "energy_above_that_mixture_meV_per_atom": 39}, "notes_on_the_results": {"notes": ["Through its 6 As, each Sc shares faces with 2 Hf, edges with 2 Sc and 4 Hf, and corners with 4 Sc (Sc–As–Sc 132°) and 8 Hf. Through its 6 As, each Hf shares faces with 1 Sc and 1 Hf, edges with 2 Sc and 4 Hf, and corners with 4 Sc and 8 Hf (Hf–As–Hf 132 to 133°).", "No lower state came from starting with parallel spins."]}, "run_times": {"relaxation_and_ground_state": ["The learned potential PET-MAD, first guess at the structure, which DFT may not use (12 atoms): 23 s on 4 vCPUs (Intel Xeon).", "r²SCAN single point, 2 runs (12 atoms): 34 s (144 k-points, light settings) and 36 s (36 k-points, spin-polarised) on 4 vCPUs (Intel Xeon).", "r²SCAN single point, 3 runs (12 atoms): from 12 s (144 k-points, spin-polarised, light settings) to 33 s (400 k-points) on 16 vCPUs, summing to 62 s.", "r²SCAN relaxation (12 atoms, 144 k-points, 5 steps): 25 s on 16 vCPUs (Intel Xeon).", "r²SCAN single point with band energies (12 atoms, 200 k-points, bands at 285 k-points): 16 s on 16 vCPUs (AMD EPYC).", "r²SCAN single point with density of states (12 atoms, 96 k-points, 768-point k-mesh for the density of states): 33 s on 16 vCPUs (Intel Xeon).", "r²SCAN+SOC single point with density of states (12 atoms, 96 k-points, 768-point k-mesh for the density of states): 93 s on 16 vCPUs (Intel Xeon).", "Together these used 67 vCPU-minutes."]}}